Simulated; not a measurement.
{"property": "binding of a point defect to a dislocation", "host": "Si", "host_structure": "diamond-cubic", "dislocation": "90° Shockley partial", "burgers_vector": "1/6⟨112⟩, 2.22 Å long", "line": "⟨110⟩", "glide_plane": "{111}", "form": "glide set, with the double-period reconstruction", "defect": "interstitial La", "series": ["Interstitials at the 90° Shockley partial (double period) in Si, by defect", "Interstitial La at the dislocations of Si, by dislocation", "Interstitial La at the 90° Shockley partial (double period) in diamond-cubic elements, by host"], "definition": "The defect's energy in the perfect crystal less that at its best place found at the core, each over the same cell without it, so that a positive value means attraction. The defect is defined by the atoms added and removed, and may take any shape. The main value has the Fermi level at the middle of each method's own gap, and on each side the charge that HSE06 makes stable there, among those found. The cores' own bands keep their filling.", "cell": "A periodic cell of 576 atoms, 15.4 Å long along the line, has two straight dislocations of opposite sign, joined by a ribbon of intrinsic stacking fault. Each lies 19 Å from the nearest other, and the cell was strained to cancel its mean stress, except along the line. One dislocation takes the defect.", "method": "Plane-wave PAW DFT in our DFT code, at 0 K, with no vibrations or spin–orbit coupling. Every run has a cutoff of 330 eV (the middle of its fade, and below the program's default for many elements) and Gaussian smearing of 0.01 eV. r²SCAN relaxed the structures, at its own lattice. The values in HSE06 and a dielectric-dependent r²SCAN hybrid (8.5% exact exchange, which is 1/ε∞ in r²SCAN) are single points on those. Each supercell's energy follows our DFT code's search for lower electronic states, magnetic ones included. The reference is a perfect supercell of 576 atoms with the same length along the line. Forces are under 0.02 eV/Å, at the k-point (¼, ¼, ¼). Charged cells have Kumagai and Oba's correction, with r²SCAN's static permittivity (a mean of 11.7), and the two cells are aligned by the potential at the atoms farthest from the cores. A charge counts only where our own test finds its carriers bound to the defect, and not spread through the cell or along a core. A carrier that only a hybrid's own relaxation would trap is missed.", "search": "At the core the learned potential PET-MAD made 96 relaxations, from unlike hollows and other places and from random leaps. At each charge of the main search another learned potential relaxed 76 starts. In 160 more in all, the interstitial had changed places with a near atom. DFT relaxed 14 structures: the lowest of those, and at other charges its own lowest. The perfect crystal was searched likewise, with 14 in DFT.", "known_errors": "This kind of calculation missed its small check against measurements. In Si, r²SCAN binds neutral O 44% and neutral B 90% more strongly than measured, and neutral Au 53% more weakly, though measurements average over sites. A weaker check of sites, mostly against images of nitride alloys, passed with 9 of 10: in eight cases in GaN, AlN and diamond (four from one experiment) r²SCAN puts the solute on the observed side of the core, as its size alone would, and in GaN it picks the dislocation that gathers more Al, but not the one that gathers more Mg. Binding energies in other hosts, and the charge levels, are unchecked. In 15 repeats, a cell with 1.8 times the atoms changed r²SCAN's binding by 0.025 eV (3%) on average, and by up to 0.08 eV (20%) for a charged dopant in GaAs. In 5, a longer line changed it by 0.016 eV (1%) on average. In 29 random cases, two searches from different seeds, one twice as wide and neither with exchanges of atoms, gave main values within 0.05 eV in 25. For a vacancy and an interstitial in SiC they differed by 0.6 and 0.7 eV (19 and 66%). In 6 cases the energy at some charge differed by over 0.1 eV, so the other charges and the levels are less sure. On 67 bindings in 14 semiconductors, r²SCAN in VASP differed by 0.024 eV (2%) on average, and at most by 0.18 eV (43%), for Cu in InP. That leaves out five in which VASP ended in another spin state, and those in which it gave no value. In 58 tests of r²SCAN, PBEsol and RPBE on small cells, these settings gave forces within 0.5% of those at 600 eV with the default cores.", "charge": {"at_the_core": 1, "in_the_perfect_crystal": 1}, "binding_energy_eV": {"r²SCAN": 2.81, "HSE06": 2.83, "dielectric-dependent r²SCAN hybrid": 2.94}, "agreement": "All find attraction. They span 0.13 eV, or 5% of their mean size.", "by_charge": {"+3": {"r²SCAN at the core": "12 Si at 2.83–3.43 Å, 0.0 μB", "r²SCAN in the perfect crystal": "10 Si at 2.67–2.92 Å, 0.0 μB, and metastable, as freeing carriers to a band gains 0.32 eV"}, "+2": {"r²SCAN at the core": "12 Si at 2.80–3.38 Å, 1.0 μB", "r²SCAN in the perfect crystal": "10 Si at 2.84–3.50 Å, 1.0 μB, and metastable, as freeing carriers to a band gains 0.17 eV"}, "+1": {"r²SCAN at the core": "12 Si at 2.77–3.36 Å, 0.0 μB", "r²SCAN in the perfect crystal": "10 Si at 2.91–3.52 Å, 0.0 μB", "binding_eV": {"r²SCAN": 2.81, "HSE06": 2.83}}, "0": {"r²SCAN at the core": "leaves electrons in a band", "r²SCAN in the perfect crystal": "8 Si at 2.84–3.13 Å, 1.0 μB"}, "−1": {"r²SCAN at the core": "leaves electrons in a band", "r²SCAN in the perfect crystal": "8 Si at 2.80–3.13 Å, 0.0 μB"}}, "charge_levels": {"about": "Transitions between the charges that count, in eV above the perfect crystal's valence edge, so with no shallow, hydrogen-like ones. HSE06 has only the charges that r²SCAN makes stable in or near its gap, at the core or in the crystal. The core's are given only within the window in which the clean core stays neutral, as judged by the clean array's bands and by opening a bond to trap two carriers.", "r²SCAN": {"crystal's_gap": 0.77, "in_the_perfect_crystal": {"+1/0": 0.43, "0/−1": 0.7}, "window": [0.07, 0.59], "at_the_core": {"+2/+1": 0.22}, "binding_eV_with_the_Fermi_level_at_the_window's_ends": [2.96, 2.65]}, "HSE06": {"crystal's_gap": 1.15, "in_the_perfect_crystal": {"+3/+1": 0.13, "+1/0": 0.67, "0/−1": 1.0}, "window": [0.09, 0.97], "at_the_core": {"+3/+2": 0.25, "+2/+1": 0.45}, "binding_eV_with_the_Fermi_level_at_the_window's_ends": [3.27, 2.53]}}, "by_place": {"about": "r²SCAN's binding at each unlike place that it relaxed, with the charge +1 there and in the perfect crystal.", "columns": ["x from the core's middle (Å)", "y", "the clean site's volume (% over the crystal's)", "nearest atoms", "binding (eV)"], "rows": [[1.3, 1.5, 4.4, "12 Si at 2.77–3.36 Å", 2.81], [1.2, 1.0, 3.4, "11 Si at 2.78–3.42 Å", 2.68], [-0.9, 0.7, 3.3, "11 Si at 2.74–3.38 Å", 2.56], [1.8, -1.0, 0.3, "10 Si at 2.66–3.21 Å", 1.93]]}, "structures_in_r²SCAN": {"about": "Of the main states. Atoms are given in Å from the guest, with z along the line, and at the core y normal to {111}. The crystal's nearest neighbours are 2.36 Å apart. An interstitial's clean site is the six nearest atoms of the clean cell. A Löwdin charge depends on its basis, and suits only a comparison of the two places.", "clean_core": {"period_ang": 7.7, "in_7.70_ang_of_line": {"rings_of_3_4_5_or_7_atoms": {"5": 4, "7": 8}, "atoms_without_their_four_usual_neighbours": {}}, "shortest_and_longest_bonds_ang": {"Si–Si": [2.31, 2.46]}, "least_and_greatest_bond_angle_deg": [94, 134]}, "at_the_core": {"ang_from_the_core's_middle": 2.0, "side": "away from the extra half-plane (stretched)", "clean_site's_Voronoi_volume_percent_over_the_crystal's": 4.4, "electron's_potential_energy_at_the_clean_site_over_the_far_atoms'_eV": -0.2, "nearest_atoms": "12 Si at 2.77–3.36 Å", "host_atoms_that_moved_over_0.3_bonds": 0, "Lowdin_charge_e": 0.11, "moment_added_to_the_cell_muB": 0.0, "charge_correction_eV": 0.08, "atoms": ["La 0.00 0.00 0.00", "Si -1.93 1.18 -1.60", "Si 2.69 -1.03 0.24", "Si 2.49 1.44 0.32", "Si 1.19 2.12 -1.59", "Si -2.39 -1.12 -1.33", "Si -1.20 1.31 2.41", "Si -0.66 -1.09 2.72", "Si -2.06 -2.04 1.02", "Si 1.58 -1.97 -1.84", "Si 1.12 2.12 2.26", "Si 1.62 -1.82 2.23", "Si -2.64 2.03 0.47", "Si -0.74 -1.94 -2.83"]}, "in_the_perfect_crystal": {"nearest_atoms": "10 Si at 2.91–3.52 Å", "host_atoms_that_moved_over_0.3_bonds": 2, "Lowdin_charge_e": 0.6, "moment_added_to_the_cell_muB": 0.0, "charge_correction_eV": 0.08, "atoms": ["La 0.00 0.00 0.00", "Si 0.46 2.87 0.22", "Si 0.45 -2.87 0.24", "Si -1.90 -2.24 0.24", "Si -0.71 2.22 -1.82", "Si -0.67 2.10 2.23", "Si 1.61 -2.08 -1.74", "Si 1.58 -2.00 2.19", "Si 2.71 2.00 0.23", "Si -2.86 1.20 -1.67", "Si -2.85 -1.20 -1.69", "Si -2.85 1.18 2.14", "Si -2.85 -1.20 2.16", "Si 0.45 -1.18 -3.59", "Si 0.47 1.20 -3.60"]}}, "run_times": ["r²SCAN relaxation of the host alone in the dipole's cell, with a search for lower electronic states, in our DFT code (576 atoms): 339 s on 32 vCPUs (AMD EPYC).", "a search of a defect's sites and shapes, with the learned potential PET-MAD, 2 runs (576 atoms): 256 to 355 s each on 16 vCPUs (Intel Xeon).", "r²SCAN relaxation of the defect in the dipole's cell, with a search for lower electronic states, in our DFT code, 13 runs (577 atoms): 365 to 2,643 s each on 32 vCPUs (AMD EPYC, Intel Xeon).", "relaxations with a learned potential, and not DFT, 18 runs (577 atoms): 7 to 26 s each on one shared H100.", "r²SCAN relaxation of the defect in the dipole's cell, with a search for lower electronic states, in our DFT code (577 atoms): 79 s on one H100.", "HSE06 single point of the defect in the dipole's cell, with a search for lower electronic states, in our DFT code, 3 runs (577 atoms): 48 to 52 s each on one H100.", "HSE06 single point of the host alone in the dipole's cell, with a search for lower electronic states, in our DFT code (576 atoms): 44 s on one H200.", "r²SCAN relaxation of carriers that the clean core traps, in the dipole's cell, with a search for lower electronic states, in our DFT code, 2 runs (576 atoms): 328 to 339 s each on 32 vCPUs (AMD EPYC).", "dielectric-dependent r²SCAN hybrid single point of the defect in the dipole's cell, with a search for lower electronic states, in our DFT code (577 atoms): 63 s on one H100.", "dielectric-dependent r²SCAN hybrid single point of the host alone in the dipole's cell, with a search for lower electronic states, in our DFT code (576 atoms): 54 s on one H200.", "r²SCAN relaxation of the host alone in the perfect supercell, with a search for lower electronic states, in our DFT code (576 atoms): 321 s on 32 vCPUs (AMD EPYC).", "r²SCAN relaxation of the defect in the perfect supercell, with a search for lower electronic states, in our DFT code, 14 runs (577 atoms): 369 to 3,440 s each on 32 vCPUs (AMD EPYC, Intel Xeon).", "HSE06 single point of the defect in the perfect supercell, with a search for lower electronic states, in our DFT code, 4 runs (577 atoms): 48 to 51 s each on one H100.", "HSE06 single point of the host alone in the perfect supercell, with a search for lower electronic states, in our DFT code (576 atoms): 47 s on one H100.", "dielectric-dependent r²SCAN hybrid single point of the defect in the perfect supercell, with a search for lower electronic states, in our DFT code (577 atoms): 61 s on one H100.", "dielectric-dependent r²SCAN hybrid single point of the host alone in the perfect supercell, with a search for lower electronic states, in our DFT code (576 atoms): 56 s on one H200."]}